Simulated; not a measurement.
{"formula": "Ca2Pd5Cu2Ge", "space_group": "P4/mbm", "property": "optical response and colour of a metal", "method": {"name": "r²SCAN", "program": "dft", "known_error": "In our tests on 21 metals, its reflectance near 633 nm missed the measured one by 4 percentage points in the median, but by 19 to 28 in copper, TiN and AuAl₂, and in an earlier test by 38 in VN."}, "notes": ["The spectrum is that of independent particles, without local fields or spin–orbit coupling. The free electrons' damping isn't calculated, but taken as 0.1 eV. The transitions between bands are smeared by 0.1 eV, and their lifetimes, which would smooth peaks and dips, are left out.", "A reflectance is a flat surface's at normal incidence, and the colour is that of its mirror reflection in daylight. They and ε are means over polarisations. The film is free-standing and has that mean ε, and the sunlight is AM1.5G. The sphere is far smaller than the wavelength, and a value for a range is a mean over photon energy.", "r²SCAN puts the filled d bands of Cu too high, so any transitions from them begin too low, in a true metal by some tenths of an eV.", "The lowest plasmon is taken as the first energy at which ε₁ rises through zero with an ε₂ under 2, or under 5 if that zero is sharp. The strongest peak of energy loss can lie far higher. Over 8 eV ε₁ often grazes zero, so the plasmon can be many eV wide, and another zero could have counted. Its energy hasn't been tested against measurement."], "structure": {"cell": {"a": 9.476, "c": 3.698}, "sites": [["Ca", "4g", 0.1732, 0.6732, 0], ["Pd", "2c", 0, 0.5, 0.5], ["Pd", "8j", 0.0638, 0.2007, 0.5], ["Cu", "4g", 0.373, 0.873, 0], ["Ge", "2a", 0, 0, 0]], "relaxed_in": "r²SCAN", "starting_structure": "a calculated one from the Alexandria database"}, "values": {"unscreened_plasma_energy_of_free_electrons_eV": 3.53, "least_unscreened_plasma_energy_over_polarisations_eV": 2.93, "polarisation_of_plasmon_and_onset": "along c", "lowest_plasmon_eV": 10.4, "interband_onset_eV": null, "reflectance_percent": {"450 nm": 53, "550 nm": 54, "633 nm": 57, "650 nm": 57}, "permittivity_at_633_nm": {"ε1": -2.2, "ε2": 21}, "interband_ε2": {"0.5 eV": 60, "0.75 eV": 38, "1 eV": 27, "1.25 eV": 20, "1.5 eV": 23, "2 eV": 20, "3 eV": 12, "5 eV": 5.3}, "plasmonic_quality_−ε1/ε2_at_633_nm": 0.11, "colour_CIELAB": {"L*": 79, "a*": 1, "b*": 2, "C*": 3}, "sunlight_absorbed_by_an_opaque_piece_percent": 43, "daylight_through_a_10_nm_film_percent": 26, "width_of_hyperbolic_range_eV": 0.0, "absorption_of_a_small_sphere_in_water_um2_per_um3": {"400 to 700 nm": 17, "700 to 1350 nm": 5.8}, "mean_interband_ε2_from_800_to_2500_nm": 31}, "ground_state": {"method": "r²SCAN", "program": "dft", "energy_above_hull_meV_per_atom": 67, "magnetic_order": "none"}, "notes_on_the_results": {"notes": ["The free electrons' plasma energy is 3.53 eV (2.9 across c and 4.5 along c). The plasmon is given for light polarised along c, where the crystal conducts best. With the transitions between bands, the lowest plasmon lies at 10.40 eV, where that polarisation's ε₁ rises through zero and ε₂, with the free electrons' part, is 1.4.", "For light polarised along c, the ε₂ of the transitions between bands is already over 1 at 0.3 eV, the lowest energy that is looked at, so no onset is given. A clear window, in which it stays under 1 just above the plasmon, is looked for only where the plasmon lies under 5 eV.", "At 633 nm, by axis, ε is 0.59 + 20i across c and −7.9 + 23i along c. Depending on the polarisation, it reflects 53% across c and 63% along c, a contrast of 10 points.", "The absorption of a small sphere of it in water has no strong, clear peak between 0.5 and 5 eV, but rises to 92 μm² per μm³ by 5 eV. The sphere's plasmon needs ε₁ near −3.5 and a small ε₂.", "From 1.17 eV to 2.01 eV, ε₁ is negative for one polarisation and positive for another, and that is the widest of several such stretches. But to count as hyperbolic it has to be larger in size than ε₂ in both, and no such range is 0.05 eV wide. Within that stretch it comes nearest at 1.60 eV, where ε is 5.4 + 21i across c and −8.1 + 31i along c."]}, "run_times": {"this_property": ["r²SCAN single point with independent-particle optics (20 atoms, 192 k-points, 96-point k-mesh for the optics, 334 bands, k·p interpolation between the k-points): 7.7 min on 4 vCPUs (Intel Xeon)."]}}